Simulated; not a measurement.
{"formula": "Ca2UF8", "space_group": "I4/mmm", "property": "magnetic ground state among collinear orders", "method": {"name": "r²SCAN+U (U = 1 eV on uranium)", "program": "dft", "known_error": "On oxides and halides of Ce and uranium we have tested it on only two measured magnets, which are too few to give its error."}, "notes": ["The moments are spins alone, and a site's is that within a sphere whose radius is about 0.4 of its atom's shortest bond.", "The values with spin–orbit coupling rest on a further run, with no atom moved and the spins started along c. All the others leave it out. A small change in an actinide's spin doesn't show that the coupling matters little.", "The moments on uranium are the spins alone, without the orbital moment, which opposes the spin and is usually as large or larger. The real moments on uranium, and their order, may be quite different, or they may vanish.", "In our tests on UO₂, CeO₂ and CeF₃, the gap in r²SCAN+U was about 1 to 3 eV too narrow (against the measured gaps in Chen and Kaltsoyannis, J. Phys. Chem. C 126, 11426, 2022; Lukens et al., Chemical Science, 2023; and Itoh et al., Journal of Luminescence, 2009).", "With spin–orbit coupling a gap in r²SCAN+U is usually too narrow, so it needn't be nearer the real one than the gap without."], "caution": "Some of these results are doubtful; see the notes after them.", "structure": {"cell": {"a": 5.52, "c": 10.901}, "sites": [["Ca", "4d", 0, 0.5, 0.25], ["U", "2a", 0, 0, 0], ["F", "16m", 0.2324, 0.2324, 0.1284]], "relaxed_in": "r²SCAN+U (U = 1 eV on uranium)", "starting_structure": "a calculated one, made by putting other elements into a structure from the Materials Project or the Crystallography Open Database and relaxing it with the learned potential PET-OMat"}, "values": {"magnetic_order": "ferromagnetic", "kind_of_order_is_decided_in_this_method": false, "net_moment_μB_per_formula_unit": 2.0, "magnetisation_T": 0.14, "site_moments_μB": {"U": 1.71}, "with_spin_orbit": {"sizes_of_spin_moments_μB": {"U": 1.63}, "net_spin_moment_μB_per_formula_unit": 1.91}, "without_it_on_the_same_k_points": {"sizes_of_spin_moments_μB": {"U": 1.71}, "net_spin_moment_μB_per_formula_unit": 2.0}, "list_of_orders": [{"order": "spins opposed in all of the U–U pairs at 5.52 Å and half at 6.70 Å", "energy_meV_per_magnetic_atom": -0.4}, {"order": "spins opposed in none of the U–U pairs at 5.52 Å and all at 6.70 Å", "energy_meV_per_magnetic_atom": 0.0}, {"order": "parallel spins", "energy_meV_per_magnetic_atom": 0}, {"order": "spins opposed in half of the U–U pairs at 5.52 Å and half at 6.70 Å", "energy_meV_per_magnetic_atom": 0.1}]}, "ground_state": {"method": "r²SCAN+U", "program": "dft", "energy_above_hull_meV_per_atom": 70}, "notes_on_the_results": {"notes": ["By their coarse meshes of k-points, the list's energies can be several meV off.", "The lowest orders that were compared lie within 1 meV per magnetic atom of each other, so in this method the crystal would order only below about 10 K, if at all, unless other pairs of spins couple more strongly.", "The magnetic order is undecided, since the lowest states are too close to rank with confidence. One of them has opposed spins and no net moment, and the values are for another.", "This is the lowest state found from five collinear starts. The list's distances and energies, per U, are from rougher runs with fewer k-points, on the structure relaxed from parallel spins. With the full k-points, and relaxed only where that promised a gain, the best other state lies within 0.1 meV per U of it. The list leaves out the state without moments, which lies at +1611.", "The electrons with a U may settle in several states, and this is the lowest that a search found in this cell. The orbitals with a U have less symmetry than the starting structure, and the atoms were free to follow. A run that starts from free atoms' orbitals, with high parallel spins, ends instead in a metal. That lies 42 meV per atom above the lowest state that a search of the orbitals finds, with both on a starting guess that a learned potential had relaxed and DFT hadn't."]}}